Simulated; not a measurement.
{"series": "CH3CH(CH3)NCHCHNC(CH)CH3*, on the clean faces of conductors", "what_changes": "the face", "about": "These values are gathered from the members' own records, and the series may have further members that aren't given here. A pair of members is compared in the methods that have both. The methods disagree on it if two put it in opposite orders, each by more than any stated margin, and it's otherwise too close to tell if one is within that margin. Signs are counted likewise. A percentage is null where the mean size is within the margin. Agreement between methods doesn't show that they're right.", "quantities": [{"quantity": "the energy of 8 CH4(g) + 2 NH3(g) → CH3CH(CH3)NCHCHNC(CH)CH3* + 12.5 H2(g), in eV", "methods_and_checks": ["Plane-wave PAW DFT. rev-vdW-DF2 made the structures and vibrations, from starts that learned potentials proposed, and r²SCAN+rVV10, optB88-vdW and RPBE are single points on those structures. optB88-vdW is close kin to rev-vdW-DF2, so their agreement shows little, and RPBE has no dispersion, so it binds large fragments too weakly. A star marks what is adsorbed. Each fragment is alone in its cell on a clean face, where a film that grows is crowded and rough. Energies are electronic, with no zero-point energy unless they say so. Against 9 binding energies of H, O and small molecules on Ru, Rh and Ir, derived from measurements, the mean absolute error was 0.33 eV (29% of the mean size) in rev-vdW-DF2, 0.49 (43%) in r²SCAN+rVV10, 0.33 (29%) in optB88-vdW and 0.29 (25%) in RPBE. In rev-vdW-DF2, all of them were too strong. RPBE's error is mostly that of NH₃ and two alkanes, which it binds too weakly or not at all. In rev-vdW-DF2, 7 differences between them of over 0.2 eV (0.61 on average) were 25% off, and 100% had the right sign. So rev-vdW-DF2 missed our pass mark (0.2 eV and 25%, with differences under 50% off and 85% right in sign). Trends between faces are barely tested. No measured case had a halogen, a precursor or a large ligand, or was on Mo or a compound."], "members": [{"member": "CoAl(110)", "rev-vdW-DF2": 6.14, "r²SCAN+rVV10": 7.0, "optB88-vdW": 6.13, "RPBE": 9.79}, {"member": "NiAl(110)", "rev-vdW-DF2": 7.42, "r²SCAN+rVV10": 8.25, "optB88-vdW": 7.33, "RPBE": 11.03}], "agreement": {"margin": 0.05, "all methods but RPBE": {"on_each_member's_sign": {"agree": 2, "disagree": 0}, "on_each_pair's_order": {"agree": 1, "disagree": 0}}, "all methods": {"on_each_member's_sign": {"agree": 2, "disagree": 0}, "on_each_pair's_order": {"agree": 1, "disagree": 0}}, "r²SCAN+rVV10 against rev-vdW-DF2": {"on_each_member's_sign": {"agree": 2, "disagree": 0}, "on_each_pair's_order": {"agree": 1, "disagree": 0}, "mean_difference": 0.845, "mean_absolute_difference_as_percent_of_the_mean_size": 12.5, "mean_absolute_difference_in_changes_between_members_as_percent_of_their_mean_size": 2.3}, "optB88-vdW against rev-vdW-DF2": {"on_each_member's_sign": {"agree": 2, "disagree": 0}, "on_each_pair's_order": {"agree": 1, "disagree": 0}, "mean_difference": -0.05, "mean_absolute_difference_as_percent_of_the_mean_size": 0.7, "mean_absolute_difference_in_changes_between_members_as_percent_of_their_mean_size": 6.3}, "RPBE against rev-vdW-DF2": {"on_each_member's_sign": {"agree": 2, "disagree": 0}, "on_each_pair's_order": {"agree": 1, "disagree": 0}, "mean_difference": 3.63, "mean_absolute_difference_as_percent_of_the_mean_size": 53.5, "mean_absolute_difference_in_changes_between_members_as_percent_of_their_mean_size": 3.1}}}]}